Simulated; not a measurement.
{"formula": "Er3BeCrS7", "space_group": "P6_3", "property": "band gap", "method": {"name": "HSE06, without phonons or spin–orbit coupling", "program": "our DFT code", "known_error": "In our tests on 44 magnetic insulators of 3d metals, HSE06 missed the measured gap, mostly an edge of absorption, by 0.7 eV on average, and was usually too wide."}, "notes": ["HSE06's band edges were sought on its k-mesh, at points where the ground state's bands lie at or near their edges, and where its own levels pointed to a narrower gap. So a place that symmetry doesn't fix is usually taken from those bands, and is only rough.", "Real 4f levels can lie within the gap, and absorb light below it.", "HSE06 can open a false gap in a magnetic chalcogenide, pnictide or intermetallic compound of V, Cr, Fe, Co or Ni that is really a metal, or make a real gap far too wide: in one of our tests three times the measured one.", "Coordinates of k are in the reciprocal axes of the conventional cell.", "The remaining notes are on the crystal's structure and ground state.", "Er is calculated as trivalent, with its 4f electrons held in the core, so their moment and levels are left out. Its PAW file is pslibrary's, regenerated with an added f projector that was set by agreement with VASP.", "r²SCAN can choose the wrong magnetic order, or give one to a crystal that really has none."], "values": {"band_gap_eV": 2.11, "gap_type": "direct", "valence_top_at": "near k = (0, 0, 0.05)", "conduction_bottom_at": "near k = (0, 0, 0.05)", "least_direct_gap_eV": 2.11}, "structure": {"cell": {"a": 9.484, "c": 5.999}, "sites": [["Er", "6c", 0.1549, 0.3958, 0], ["Be", "2b", "1/3", "2/3", 0.4129], ["Cr", "2a", 0, 0, 0.3344], ["S", "2b", "1/3", "2/3", 0.764], ["S", "6c", 0.099, 0.2291, 0.5907], ["S", "6c", 0.0999, 0.5791, 0.2767]], "relaxed_in": "r²SCAN", "starting_structure": "a calculated one from the Materials Project"}, "ground_state": {"method": "r²SCAN", "program": "our DFT code", "energy_above_hull_meV_per_atom": 55, "band_gap_eV": 1.46, "magnetic_order_without_4f_moments": "antiferromagnetic"}, "run_times": {"this_property": ["Our DFT code, HSE06 single point with band energies (24 atoms, 36 k-points, bands at 3 k-points, spin-polarised): 13 min on 16 vCPUs (AMD EPYC)."]}}